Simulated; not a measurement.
{"formula": "TaRu2Pd", "space_group": "P4/mmm", "property": "optical response and colour of a metal", "method": {"name": "r²SCAN", "program": "dft", "known_error": "In our tests on 21 metals, its reflectance near 633 nm missed the measured one by 4 percentage points in the median, but by 19 to 28 in copper, TiN and AuAl₂, and in an earlier test by 38 in VN."}, "notes": ["The spectrum is that of independent particles, without local fields or spin–orbit coupling. The free electrons' damping isn't calculated, but taken as 0.1 eV. The transitions between bands are smeared by 0.1 eV, and their lifetimes, which would smooth peaks and dips, are left out.", "A reflectance is a flat surface's at normal incidence, and the colour is that of its mirror reflection in daylight. They and ε are means over polarisations. The film is free-standing and has that mean ε, and the sunlight is AM1.5G. The sphere is far smaller than the wavelength, and a value for a range is a mean over photon energy. The dip is the lowest clear local minimum from 390 to 750 nm, and its place is only rough.", "The lowest plasmon is taken as the first energy at which ε₁ rises through zero with an ε₂ under 2, or under 5 if that zero is sharp. The strongest peak of energy loss can lie far higher. Over 8 eV ε₁ often grazes zero, so the plasmon can be many eV wide, and another zero could have counted. Its energy hasn't been tested against measurement."], "structure": {"cell": {"a": 3.916, "c": 3.819}, "sites": [["Ta", "1a", 0, 0, 0], ["Ru", "2e", 0, 0.5, 0.5], ["Pd", "1c", 0.5, 0.5, 0]], "relaxed_in": "r²SCAN", "starting_structure": "a calculated one from the Alexandria database"}, "values": {"unscreened_plasma_energy_of_free_electrons_eV": 6.1, "least_unscreened_plasma_energy_over_polarisations_eV": 5.62, "polarisation_of_plasmon_and_onset": "across c", "lowest_plasmon_eV": 10.02, "interband_onset_eV": null, "reflectance_percent": {"450 nm": 64, "550 nm": 62, "633 nm": 61, "650 nm": 60}, "permittivity_at_633_nm": {"ε1": 12, "ε2": 41}, "dip_in_reflectance": {"wavelength_nm": 740, "reflectance_percent": 56}, "interband_ε2": {"0.5 eV": 59, "0.75 eV": 39, "1 eV": 37, "1.25 eV": 27, "1.5 eV": 29, "2 eV": 40, "3 eV": 27, "5 eV": 10}, "colour_CIELAB": {"L*": 83, "a*": -1, "b*": -1, "C*": 2}, "sunlight_absorbed_by_an_opaque_piece_percent": 36, "daylight_through_a_10_nm_film_percent": 9, "width_of_hyperbolic_range_eV": 0.0, "absorption_of_a_small_sphere_in_water_um2_per_um3": {"400 to 700 nm": 7.4, "700 to 1350 nm": 4.0}, "mean_interband_ε2_from_800_to_2500_nm": 36}, "ground_state": {"method": "r²SCAN", "program": "dft", "energy_above_hull_meV_per_atom": 51, "magnetic_order": "none"}, "notes_on_the_results": {"notes": ["The free electrons' plasma energy is 6.10 eV (6.3 across c and 5.6 along c). The plasmon is given for light polarised across c, where the crystal conducts best. That polarisation's ε₁ first rises through zero at 1.35 eV, but with an ε₂ of 27 that is too damped to count as a plasmon. The lowest zero that is sharp, or has little loss, is the plasmon at 10.02 eV.", "Up to 8 eV, the mean ε₂ of the transitions between bands has a local peak of 40 at 2.2 eV. For light polarised across c, the ε₂ of the transitions between bands is already over 1 at 0.3 eV, the lowest energy that is looked at, so no onset is given. A clear window, in which it stays under 1 just above the plasmon, is looked for only where the plasmon lies under 5 eV.", "At 633 nm, depending on the polarisation, it reflects 59% across c and 65% along c, a contrast of 6 points.", "The absorption of a small sphere of it in water has no strong, clear peak between 0.5 and 5 eV, but rises to 42 μm² per μm³ by 5 eV. The sphere's plasmon needs ε₁ near −3.5 and a small ε₂.", "From 0.86 eV to 1.34 eV, ε₁ is negative for one polarisation and positive for another, and that is the widest of several such stretches. But to count as hyperbolic it has to be larger in size than ε₂ in both, and no such range is 0.05 eV wide. Within that stretch it comes nearest at 1.21 eV, where ε is −10 + 28i across c and 13 + 34i along c."]}, "run_times": {"this_property": ["r²SCAN single point with independent-particle optics (4 atoms, 972 k-points, 72 bands, k·p interpolation between the k-points): 36 s on 4 vCPUs (AMD EPYC)."]}}